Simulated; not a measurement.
{"formula": "Ni2Pt9Au", "space_group": "P4/mmm", "property": "relaxed structure and formation energy", "method": {"name": "r²SCAN", "program": "dft", "known_error": "On magnetic metals in our tests, it missed measured formation enthalpies by 0.08 eV per atom and volumes by 2% on average. Its competing phases and elements may have used any of our builds. Put on one zero, their energies agreed within 0.13 meV per atom in nine of ten, but about one magnetic run in fifty ended in another state."}, "notes": ["A learned potential took the relaxation's first steps, and DFT finished it. No distortion of lower symmetry was looked for, except any that an order of spins or orbitals brings, so the crystal may be unstable against one.", "The values with spin–orbit coupling rest on a further run, with no atom moved and the spins started along c. All the others leave it out.", "The hull is built from a list of measured and predicted phases of these elements, in the same method. Most of those were relaxed by a learned potential and then loosely by DFT, which in a few left the potential's cell as it was.", "In our tests the cohesive energies of 22 transition metals missed by 0.4 eV per atom on average, and a compound carries its elements' errors in proportion.", "The states at the Fermi level are averaged over about 0.1 eV.", "A label such as Pt1 counts that element's sites, in the structure's order.", "The formation energy is relative to ferromagnetic fcc Ni, fcc Pt and fcc Au.", "Our list of phases has no other structure of this formula, so none was compared.", "r²SCAN can give a metal moments that are too large, or that the real one lacks, and can choose the wrong order."], "structure": {"cell": {"a": 3.892, "c": 11.724}, "sites": [["Ni", "2g", 0, 0, 0.3364], ["Pt", "1c", 0.5, 0.5, 0], ["Pt", "2e", 0, 0.5, 0.5], ["Pt", "2h", 0.5, 0.5, 0.3389], ["Pt", "4i", 0, 0.5, 0.1774], ["Au", "1a", 0, 0, 0]], "relaxed_in": "r²SCAN", "before_relaxation": {"source": "a calculated one from the Alexandria database", "space_group": "P4/mmm", "cell": {"a": 3.928, "c": 11.818}, "sites": [["Ni", "2g", 0, 0, 0.3386], ["Pt", "1c", 0.5, 0.5, 0], ["Pt", "2e", 0, 0.5, 0.5], ["Pt", "2h", 0.5, 0.5, 0.3388], ["Pt", "4i", 0, 0.5, 0.1776], ["Au", "1a", 0, 0, 0]]}}, "values": {"formation_energy_eV_per_atom": -0.037, "energy_above_hull_meV_per_atom": 34, "cohesive_energy_eV_per_atom": 5.36, "band_gap_eV": 0.0, "states_at_fermi_level_per_eV_per_atom": 1.21, "unenhanced_sommerfeld_coefficient_mJ_per_K2_per_mol_of_atoms": 2.86, "density_g_per_cm3": 19.36, "volume_Å3_per_atom": 14.8, "magnetic_order": "antiferromagnetic", "kind_of_order_is_decided_in_this_method": true, "net_moment_μB_per_formula_unit": 0.0, "formation_energy_with_spin_orbit_eV_per_atom": -0.031, "band_gap_with_spin_orbit_eV": 0.0, "states_at_fermi_level_with_spin_orbit_per_eV_per_atom": 1.23, "dimensions_of_bonding": 3, "is_polar": false, "nearest_neighbours_Å": {"Ni–Pt": 2.7, "Pt–Pt": 2.71, "Pt–Au": 2.75}, "neighbours": {"Ni": "12 Pt (4 at 2.70, 4 at 2.73 and 4 at 2.75 Å) [cuboctahedron]", "Pt1": "4 Au at 2.75 Å and 8 Pt at 2.85 Å [cuboctahedron]", "Pt2": "8 Pt (4 at 2.71 and 4 at 2.75 Å) and 4 Ni at 2.73 Å [cuboctahedron]", "Pt3": "8 Pt at 2.71 Å and 4 Ni at 2.75 Å [cuboctahedron]", "Pt4": "2 Ni at 2.70 Å, 8 Pt (2 at 2.71, 4 at 2.75 and 2 at 2.85 Å) and 2 Au at 2.85 Å [cuboctahedron]", "Au": "12 Pt (4 at 2.75 and 8 at 2.85 Å) [cuboctahedron]"}, "shortest_distances_of_other_pairs_Å": {"Ni–Ni": 3.84, "Au–Au": 3.89, "Ni–Au": 3.94}, "lowest_mixture_of_other_formulas": [{"formula": "NiPt5", "space_group": "Cmmm", "share_of_atoms": 0.667, "formation_energy_eV_per_atom": -0.07, "structure_is_from": "Alexandria"}, {"formula": "Ni2Pt7", "space_group": "P-31m", "share_of_atoms": 0.25, "formation_energy_eV_per_atom": -0.093, "structure_is_from": "Alexandria"}, {"formula": "Au", "share_of_atoms": 0.083}], "energy_above_that_mixture_meV_per_atom": 34}, "run_times": {"relaxation_and_ground_state": ["The learned potential PET-OMat, first guess at the structure, which DFT may not use (12 atoms): 9 s on 4 vCPUs (AMD EPYC).", "r²SCAN single point, 3 runs (12 atoms, spin-polarised): from 29 s (50 k-points) to 91 s (256 k-points, light settings) on 4 vCPUs (AMD EPYC), summing to 3.1 min.", "r²SCAN single point, 10 runs (spin-polarised): from 20 s (24 atoms, 128 k-points, light settings) to 1.7 min (24 atoms, 294 k-points) on 16 vCPUs (AMD EPYC), summing to 6.1 min.", "r²SCAN relaxation, 3 runs (spin-polarised): from 99 s (12 atoms, 200 k-points, 6 steps) to 6.9 min (24 atoms, 294 k-points, 5 steps) on 16 vCPUs (AMD EPYC), summing to 10 min.", "r²SCAN single point (12 atoms, 256 k-points, light settings): 12 s on 4 vCPUs (AMD EPYC).", "r²SCAN single point, 3 runs (24 atoms, 128 k-points, spin-polarised, light settings): 25 to 44 s each on 16 vCPUs (AMD EPYC), summing to 97 s.", "r²SCAN single point with band energies (24 atoms, 294 k-points, bands at 72 k-points, spin-polarised): 3.2 min on 16 vCPUs (AMD EPYC).", "r²SCAN single point with density of states (24 atoms, 64 k-points, 512-point k-mesh for the density of states, spin-polarised): 73 s on 16 vCPUs (AMD EPYC).", "r²SCAN+SOC single point with density of states (24 atoms, 64 k-points, 512-point k-mesh for the density of states): 3.2 min on 16 vCPUs (AMD EPYC).", "Together these used 7.1 vCPU-hours."]}}